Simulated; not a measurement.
{"formula": "Mg2(AsO4)F", "space_group": "Cc", "property": "piezoelectric response", "method": {"name": "r²SCAN, from the Berry phases and stresses of strained cells, the Born charges and the vibrations at Γ, at 0 K", "program": "dft", "known_error": "In our tests of r²SCAN on three crystals like wurtzite, d₃₃ was 2 to 20% from the measured one, and a soft crystal's coefficients, or those whose electrons' and atoms' parts largely cancel, can be much further off."}, "notes": ["The coefficients are the independent ones of one domain, in Voigt's notation, with x along a and y in the plane of a and b. e is for a held strain, and d for a free crystal. Both change sign in the inverted crystal.", "The remaining notes are on the crystal's structure and ground state.", "The gap in r²SCAN is typically 20 to 30% too narrow, by our tests."], "structure": {"cell": {"a": 12.986, "b": 6.497, "c": 9.868, "beta": 116.37}, "sites": [["Mg", "4a", 0, 0.1089, 0], ["Mg", "4a", 0.0879, 0.2513, 0.344], ["Mg", "4a", 0.2034, 0.2909, 0.8787], ["Mg", "4a", 0.3091, 0.1168, 0.2389], ["As", "4a", 0.3185, 0.3903, 0.6727], ["As", "4a", 0.4697, 0.1002, 0.058], ["O", "4a", 0.0142, 0.1993, 0.4907], ["O", "4a", 0.0681, 0.4585, 0.7333], ["O", "4a", 0.2144, 0.4453, 0.4985], ["O", "4a", 0.2738, 0.1883, 0.7412], ["O", "4a", 0.3411, 0.4188, 0.2981], ["O", "4a", 0.3425, 0.1556, 0.0604], ["O", "4a", 0.4403, 0.3374, 0.6604], ["O", "4a", 0.452, 0.0942, 0.4368], ["F", "4a", 0.1111, 0.0734, 0.9058], ["F", "4a", 0.1495, 0.1596, 0.1987]], "relaxed_in": "r²SCAN", "starting_structure": "a guess, made by putting other elements into another crystal's structure, and relaxing or resizing it with learned potentials"}, "values": {"largest_longitudinal_e_C_per_m2": 0.28, "largest_longitudinal_d_pC_per_N": 2.0, "largest_shear_d_pC_per_N": 4.3, "size_of_hydrostatic_d_pC_per_N": 1.9, "largest_longitudinal_g_mV_m_per_N": 33.3, "largest_thickness_coupling_k2_percent": 0.7, "largest_shear_thickness_coupling_k2_percent": 1.5, "largest_clamped_film_e31f_C_per_m2": 0.38, "largest_harvesting_figure_GPa": 2.3, "e_C_per_m2": {"e11": -0.2, "e12": -0.25, "e13": 0.05, "e15": -0.09, "e24": 0.0, "e26": -0.09, "e31": -0.29, "e32": -0.12, "e33": 0.01, "e35": 0.13}, "d_pC_per_N": {"d11": -1.5, "d12": -1.1, "d13": 1.4, "d15": -1.7, "d24": 0.2, "d26": -2.0, "d31": -2.2, "d32": -0.2, "d33": 0.9, "d35": 2.2}, "elastic_constants_GPa": {"C11": 161, "C12": 64.6, "C13": 84.6, "C22": 210, "C23": 63.4, "C33": 199, "C44": 59.0, "C55": 58.9, "C66": 43.6, "C15": 3.8, "C25": 4.7, "C35": 15.6, "C46": 3.8}}, "ground_state": {"method": "r²SCAN", "program": "dft", "energy_above_hull_meV_per_atom": 0, "magnetic_order": "none"}, "notes_on_the_results": {"notes": ["The longitudinal e is largest in size along (x, y, z) = (0.91, 0.32, 0.28), at −0.28 C/m². Of that, +0.03 comes from the electrons with the atoms held, and −0.31 from the atoms' shifts, to which the vibration at 818 cm⁻¹ (83% O and 16% As, by kinetic energy) gives −0.16.", "A plate's most nearly longitudinal thickness vibration has a coupling k² of up to 0.7%, with the plate's normal along (x, y, z) = (0.89, 0.40, 0.19). Along it, the static permittivity with the cell held is 6.8, and the stiffness against stretching is 167 GPa. A shear thickness vibration's k² is up to 1.5%, with the normal along (x, y, z) = (0.75, 0.00, 0.67). Its motion is along (x, y, z) = (0.74, 0.00, −0.67), with an e of 0.21 C/m² in size and a stiffness at zero field of 47.3 GPa. The static permittivity along that normal is 7.1.", "In a film that its substrate holds in the plane, the transverse coefficient e₃₁,f, which is the charge on its faces for a stretch in the plane, is up to 0.38 C/m² in size, with the film's normal along (x, y, z) = (0.31, 0.00, 0.95). With that normal, e₃₁,f is −0.38 C/m² for a stretch along (x, y, z) = (0.95, 0.00, −0.31), against −0.20 for one across that. Of the −0.38, +0.04 comes from the electrons with the atoms held, and −0.42 from the atoms' shifts. The harvesting figure e₃₁,f²/ε is up to 2.3 GPa, with the normal along (x, y, z) = (0.31, 0.00, 0.95), where the film's relative permittivity is 7.2.", "In size, the largest longitudinal d is 2.0 pC/N, along (x, y, z) = (0.96, 0.00, 0.27). The largest voltage coefficient g of a plate with electrodes on its faces, which is d over the free crystal's permittivity, both along its normal, is 33.3 mV m/N, along (x, y, z) = (0.97, 0.00, 0.26). The largest shear coefficient of any cut is 4.3 pC/N in size, with the field along (x, y, z) = (0.72, 0.00, 0.70), and the shear in a plane that contains the field. The hydrostatic coefficient, which is the polarisation that an equal pressure on all sides gives, is 1.9 pC/N in size."]}, "run_times": {"this_property": ["r²SCAN DFPT Γ-point phonons, permittivity and Born charges with their ground state (32 atoms, 30 k-points, further k-points of its own for the field's response): 3.6 min on 16 vCPUs (Intel Xeon).", "r²SCAN single point with Berry-phase polarisation, 9 runs (32 atoms, 4×4×4 k-mesh): 11 to 40 s each on 16 vCPUs, summing to 3.3 min.", "Together these used 1.8 vCPU-hours."]}}